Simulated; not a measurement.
{"material": "ZrN on AlGaN₂(0001)", "family": "contacts to nitride semiconductors", "design": {"semiconductor": "AlGaN2", "face": "(0001)", "contact": "ZrN"}, "name": "ZrN on AlGaN₂(0001)", "semiconductor": "AlGaN2", "semiconductor_face": "(0001)", "contact": "ZrN", "contact_structure": "rock salt", "contact_space_group": "Fm-3m", "spin": "none, so any magnetic order is left out", "terminating_element": null, "segregated_element": null, "method": "Periodic cells of alternating semiconductor and contact, each with two interfaces and its own orientation of the contact, which takes the strain. The learned potential PET-MAD chose each cell's endings and arrangement. Our DFT code then relaxed all but the semiconductor's middle in r²SCAN (PAW, 480 eV). A barrier joins r²SCAN's Fermi level to the bulk's HSE06 band edges through the electrostatic potential in that middle, with spin–orbit coupling in the valence edge. It is the named face's, and the interface energy is the mean of that face's and the opposite one's. The interface energy is against the bulk semiconductor and the strained contact, whose strain energy is the learned potential's, at the chemical potentials given, which are in the middle of any range that is left free, and against the pure element for any added atoms. That with no reservoir has each cell at the potentials that favour it least, of those that the two crystals allow with the difference between the two mixed elements held as given. A relaxation has settled once its forces are under 0.12 eV/Å and the next step promises under 0.03 eV, or once they are under 0.35 eV/Å and two steps have gained under 0.03 eV.", "check_against_measurements": {"summary": "This method failed its comparison with measurements on such contacts. Against published electron barriers of 13 contacts on GaN and AlN, it was 1.16 eV off (root mean square), though studies of n-type and p-type layers differ by more than that among themselves. Within one study, the difference between two contacts was 1.00 eV off, which is worse than the 0.42 eV of predicting none. AlGaN₂, BN, most compounds and interface energies are unchecked. That comparison came before the search was made to favour stoichiometric faces, and a rerun of most of its cases was still worse than predicting none. The calculated gaps of GaN and AlN are 3.15 and 5.61 eV, against a measured 3.43 (Liu et al., MRS Proceedings) and 6.02 (Physical Review B 82, 075208, 2010). So these values are this method's, and aren't known to be a real contact's.", "properties": {}}, "notes": ["across this face the ordered alloy is a stack of pure planes, and each face is tried with only three of its four endings, so which parent compound's layer the contact meets, and a surplus of up to a plane, needn't be a preference", "on this polar face the barrier is rough, as the potential's slope in the semiconductor's middle is followed in a straight line to the face", "every interface is clean and at 0 K; the search lets the outer 3 to 4 Å of each crystal mix, which for a reactive metal can take up most or all of the contact, as that may be only 11 Å thick", "the search is short and can miss the lowest arrangement, and the barriers have no image lowering or band bending", "the k-mesh is shifted to leave out the zone's centre, so states at a band's very edge aren't sampled; a negative barrier means that the Fermi level lies in the band, and its size is rough", "VASP supplied the band edges' small steps from the k-mesh to the true extrema, and the spin–orbit shift", "the two mixed elements' chemical potentials differ as the energies of formation of AlN and GaN do, or as nearly as the contact allows", "AlGaN₂ is an ordered crystal, which stands for the alloy with equal parts", "the search could add or remove outer atoms, so the element that meets the contact needn't be the one that usually ends this face"], "electron_barrier_eV": 1.79, "hole_barrier_eV": 2.4, "hse06_band_gap_eV": 4.18, "interface_energy_J_per_m2": 0.77, "interface_energy_with_no_reservoir_J_per_m2": 1.17, "values_are": "means over the cells", "cells_without_a_result": 0, "barrier_standard_error_eV": 0.19, "barrier_standard_error_is": "from the 0.27 eV by which such a contact's cells usually scatter", "chemical_potentials_against_the_elements_eV": {"Al": -2.6, "Ga": -0.65, "N": -0.65, "Zr": -3.24}, "cells": [{"contact_face": "(111)", "contact_strains_percent": [-3.0, -3.0], "area_angstrom2": 25.7, "formula": "Al12Ga15N42Zr13", "electron_barrier_eV": 1.82, "hole_barrier_eV": 2.37, "interface_energy_J_per_m2": 0.73, "rough_electron_barrier_at_the_opposite_face_eV": 2.06, "k_mesh": [6, 6, 1], "largest_force_eV_per_angstrom": 0.061, "relaxation_settled": true, "thickest_mixed_layer_angstrom": 0.0, "contact_atoms": 28, "contact_atoms_over_3.6_angstrom_from_the_semiconductors": 18, "structure_from_the_learned_potential": {"lattice_angstrom": [[0.0, 5.448, 0.0], [-4.718, -2.724, 0.0], [1.572, 0.908, 36.431]], "species": ["Zr", "Zr", "Zr", "N", "N", "N", "Zr", "N", "N", "N", "Ga", "Ga", "Ga", "N", "N", "N", "Al", "Al", "Al", "N", "N", "N", "Ga", "Ga", "Ga", "N", "N", "N", "Al", "Al", "Al", "N", "N", "N", "Ga", "Ga", "Ga", "N", "N", "N", "Al", "Al", "Al", "N", "N", "N", "Ga", "Ga", "Ga", "N", "N", "N", "Al", "Al", "Al", "N", "N", "N", "Ga", "Ga", "Ga", "N", "N", "N", "Zr", "Zr", "Zr", "N", "N", "N", "Zr", "Zr", "Zr", "N", "N", "N", "Zr", "Zr", "Zr", "N", "N", "N"], "cartesian_positions_angstrom": [[-3.149, 0.049, -14.54], [-1.532, 2.695, -14.536], [-0.05, 5.418, -14.534], [-3.148, 1.931, -13.474], [-1.68, 4.477, -13.472], [-4.617, -0.971, -13.473], [-3.149, -1.815, -11.924], [-3.146, -0.092, -10.549], [-1.653, 2.767, -10.549], [-4.641, -2.68, -10.549], [-3.147, 1.71, -9.842], [-1.483, 4.59, -9.843], [-0.092, 1.867, -9.841], [-3.145, 1.798, -7.894], [-0.014, 1.823, -7.894], [-1.558, -0.901, -7.895], [-1.58, 2.727, -7.315], [-4.711, 2.727, -7.315], [-3.145, -0.009, -7.315], [-3.146, -0.004, -5.429], [0.002, 0.002, -5.429], [-1.577, 2.726, -5.429], [-4.72, -0.907, -4.757], [-1.572, 4.541, -4.757], [-3.146, 1.814, -4.757], [-4.718, -0.908, -2.798], [-1.573, 4.54, -2.798], [-3.145, 1.816, -2.798], [-3.145, 0.0, -2.226], [0.0, 0.0, -2.226], [-1.573, 2.724, -2.226], [-3.145, 0.0, -0.334], [0.0, 0.0, -0.334], [-1.573, 2.724, -0.334], [-4.718, -0.908, 0.334], [-1.573, 4.54, 0.334], [-3.145, 1.816, 0.334], [-4.718, -0.908, 2.3], [-1.573, 4.54, 2.3], [-3.145, 1.816, 2.3], [-3.145, 0.0, 2.872], [0.0, 0.0, 2.872], [-1.573, 2.724, 2.872], [-3.147, 0.001, 4.77], [-0.001, 0.001, 4.77], [-1.574, 2.725, 4.77], [-4.719, -0.907, 5.426], [-1.574, 4.541, 5.426], [-3.146, 1.817, 5.426], [-3.146, 1.817, 7.398], [-1.573, -0.907, 7.398], [0.0, 1.817, 7.398], [-4.718, -2.722, 7.957], [-3.145, 0.001, 7.957], [-1.573, 2.725, 7.957], [-4.719, -2.722, 9.864], [-3.146, 0.002, 9.864], [-1.573, 2.726, 9.864], [-3.146, 1.819, 10.499], [-1.573, -0.905, 10.499], [-4.718, -0.905, 10.499], [-1.572, 4.54, 12.467], [-3.144, 1.816, 12.467], [-4.717, -0.908, 12.467], [-0.0, 3.633, 13.544], [-1.573, 0.909, 13.544], [-3.146, -1.815, 13.544], [-1.574, 2.722, 14.965], [-4.719, 2.722, 14.965], [-3.146, -0.002, 14.965], [-4.721, -0.911, 16.371], [-1.576, 4.537, 16.371], [-3.148, 1.813, 16.371], [-3.146, 3.628, 17.712], [-4.72, 0.904, 17.712], [-1.574, 0.903, 17.712], [-1.576, 2.725, 19.044], [-3.145, -0.007, 19.045], [-4.725, 2.717, 19.044], [-4.72, -0.912, 20.442], [-1.574, 4.537, 20.433], [-3.148, 1.812, 20.442]]}, "structure_relaxed_in_r2scan": {"lattice_angstrom": [[0.0, 5.448, 0.0], [-4.718, -2.724, 0.0], [1.563, 0.913, 36.359]], "species": ["Zr", "Zr", "Zr", "N", "N", "N", "Zr", "N", "N", "N", "Ga", "Ga", "Ga", "N", "N", "N", "Al", "Al", "Al", "N", "N", "N", "Ga", "Ga", "Ga", "N", "N", "N", "Al", "Al", "Al", "N", "N", "N", "Ga", "Ga", "Ga", "N", "N", "N", "Al", "Al", "Al", "N", "N", "N", "Ga", "Ga", "Ga", "N", "N", "N", "Al", "Al", "Al", "N", "N", "N", "Ga", "Ga", "Ga", "N", "N", "N", "Zr", "Zr", "Zr", "N", "N", "N", "Zr", "Zr", "Zr", "N", "N", "N", "Zr", "Zr", "Zr", "N", "N", "N"], "cartesian_positions_angstrom": [[-3.145, 0.044, -14.536], [-1.532, 2.698, -14.533], [-0.04, 5.423, -14.533], [-3.146, 1.936, -13.463], [-1.678, 4.479, -13.463], [-4.612, -0.97, -13.461], [-3.145, -1.815, -11.942], [-3.145, -0.091, -10.529], [-1.652, 2.769, -10.529], [-4.64, -2.678, -10.529], [-3.146, 1.713, -9.845], [-1.484, 4.591, -9.845], [-0.089, 1.867, -9.845], [-3.146, 1.798, -7.883], [-0.015, 1.825, -7.883], [-1.557, -0.899, -7.883], [-1.581, 2.729, -7.318], [-4.71, 2.729, -7.318], [-3.145, -0.009, -7.318], [-3.146, -0.003, -5.424], [0.002, 0.002, -5.424], [-1.575, 2.725, -5.424], [-4.719, -0.907, -4.761], [-1.572, 4.541, -4.761], [-3.146, 1.815, -4.761], [-4.718, -0.908, -2.798], [-1.573, 4.54, -2.798], [-3.145, 1.816, -2.798], [-3.145, 0.0, -2.226], [0.0, 0.0, -2.226], [-1.573, 2.724, -2.226], [-3.145, 0.0, -0.334], [0.0, 0.0, -0.334], [-1.573, 2.724, -0.334], [-4.718, -0.908, 0.334], [-1.573, 4.54, 0.334], [-3.145, 1.816, 0.334], [-4.718, -0.908, 2.3], [-1.573, 4.54, 2.3], [-3.145, 1.816, 2.3], [-3.145, 0.0, 2.872], [0.0, 0.0, 2.872], [-1.573, 2.724, 2.872], [-3.145, -0.0, 4.765], [0.0, -0.0, 4.765], [-1.573, 2.724, 4.765], [-4.718, -0.908, 5.429], [-1.573, 4.54, 5.429], [-3.145, 1.816, 5.429], [-3.145, 1.815, 7.392], [-1.572, -0.909, 7.391], [0.001, 1.816, 7.392], [-4.718, -2.724, 7.966], [-3.144, -0.001, 7.966], [-1.572, 2.723, 7.966], [-4.718, -2.725, 9.861], [-3.144, -0.001, 9.861], [-1.572, 2.724, 9.861], [-3.145, 1.815, 10.514], [-1.572, -0.909, 10.515], [-4.717, -0.909, 10.514], [-1.576, 4.542, 12.459], [-3.148, 1.817, 12.457], [-4.721, -0.907, 12.457], [-0.004, 3.634, 13.546], [-1.577, 0.911, 13.545], [-3.151, -1.814, 13.544], [-1.578, 2.726, 14.943], [-4.724, 2.726, 14.943], [-3.15, 0.002, 14.944], [-4.719, -0.91, 16.335], [-1.578, 4.542, 16.343], [-3.145, 1.816, 16.335], [-3.153, 3.633, 17.681], [-4.724, 0.91, 17.676], [-1.578, 0.912, 17.681], [-1.585, 2.731, 19.009], [-3.155, 0.003, 19.008], [-4.731, 2.729, 19.009], [-4.727, -0.905, 20.396], [-1.581, 4.543, 20.373], [-3.154, 1.82, 20.396]]}}, {"contact_face": "(111)", "contact_strains_percent": [-3.0, -3.0], "area_angstrom2": 25.7, "formula": "Al12Ga15N42Zr13", "electron_barrier_eV": 1.76, "hole_barrier_eV": 2.42, "interface_energy_J_per_m2": 0.81, "rough_electron_barrier_at_the_opposite_face_eV": 2.13, "k_mesh": [6, 6, 1], "largest_force_eV_per_angstrom": 0.027, "relaxation_settled": true, "thickest_mixed_layer_angstrom": 0.0, "contact_atoms": 28, "contact_atoms_over_3.6_angstrom_from_the_semiconductors": 18, "structure_from_the_learned_potential": {"lattice_angstrom": [[0.0, 5.448, 0.0], [-4.718, -2.724, 0.0], [-1.562, 0.91, 36.531]], "species": ["Zr", "Zr", "Zr", "N", "N", "N", "Zr", "N", "N", "N", "Ga", "Ga", "Ga", "N", "N", "N", "Al", "Al", "Al", "N", "N", "N", "Ga", "Ga", "Ga", "N", "N", "N", "Al", "Al", "Al", "N", "N", "N", "Ga", "Ga", "Ga", "N", "N", "N", "Al", "Al", "Al", "N", "N", "N", "Ga", "Ga", "Ga", "N", "N", "N", "Al", "Al", "Al", "N", "N", "N", "Ga", "Ga", "Ga", "N", "N", "N", "Zr", "Zr", "Zr", "N", "N", "N", "Zr", "Zr", "Zr", "N", "N", "N", "Zr", "Zr", "Zr", "N", "N", "N"], "cartesian_positions_angstrom": [[-3.152, 1.763, -14.642], [-0.051, 1.839, -14.645], [-1.536, -0.884, -14.645], [-3.151, -0.132, -13.576], [-4.613, -2.661, -13.578], [-1.691, 2.788, -13.576], [-3.15, -1.816, -11.985], [-3.147, -0.11, -10.541], [-1.668, 2.775, -10.542], [-4.627, -2.672, -10.54], [-3.147, 1.713, -9.842], [-1.486, -0.859, -9.844], [-0.089, 1.865, -9.841], [-3.145, 1.796, -7.892], [-1.556, 4.548, -7.893], [-0.016, 1.825, -7.892], [-1.581, 2.727, -7.315], [-3.145, -0.01, -7.315], [-4.71, 2.728, -7.315], [-3.146, -0.004, -5.428], [0.002, 0.002, -5.429], [-1.577, 2.726, -5.428], [-4.72, -0.907, -4.757], [-1.572, 4.541, -4.757], [-3.146, 1.814, -4.757], [-4.718, -0.908, -2.798], [-1.573, 4.54, -2.798], [-3.145, 1.816, -2.798], [-3.145, 0.0, -2.226], [0.0, 0.0, -2.226], [-1.573, 2.724, -2.226], [-3.145, 0.0, -0.334], [0.0, 0.0, -0.334], [-1.573, 2.724, -0.334], [-4.718, -0.908, 0.334], [-1.573, 4.54, 0.334], [-3.145, 1.816, 0.334], [-4.718, -0.908, 2.3], [-1.573, 4.54, 2.3], [-3.145, 1.816, 2.3], [-3.145, 0.0, 2.872], [0.0, 0.0, 2.872], [-1.573, 2.724, 2.872], [-3.146, 0.001, 4.771], [-0.001, 0.001, 4.771], [-1.574, 2.725, 4.771], [-4.719, -0.907, 5.425], [-1.574, 4.541, 5.425], [-3.146, 1.817, 5.425], [-1.572, -0.907, 7.398], [-3.145, 1.817, 7.398], [-0.0, 1.817, 7.398], [-3.146, 0.001, 7.955], [-1.573, 2.726, 7.955], [-4.718, -2.723, 7.955], [-0.001, 0.002, 9.862], [-3.146, 0.002, 9.862], [-1.574, 2.726, 9.862], [-3.146, 1.818, 10.498], [-1.573, -0.906, 10.498], [-0.001, 1.818, 10.498], [-1.57, -0.906, 12.462], [-3.143, 1.818, 12.462], [-4.716, -0.906, 12.462], [-3.143, 0.004, 13.539], [-4.716, -2.72, 13.539], [-1.57, 2.728, 13.539], [-3.142, -1.816, 14.958], [-4.715, 0.908, 14.958], [-1.57, 0.908, 14.958], [-1.571, 4.541, 16.365], [-4.716, -0.907, 16.365], [-3.143, 1.817, 16.365], [-4.715, 2.724, 17.707], [-3.143, -0.001, 17.707], [-1.569, 2.723, 17.707], [-3.149, 3.634, 19.037], [-1.566, 0.91, 19.037], [-4.716, 0.902, 19.037], [-1.57, 4.541, 20.436], [-4.716, -0.907, 20.425], [-3.143, 1.816, 20.436]]}, "structure_relaxed_in_r2scan": {"lattice_angstrom": [[0.0, 5.448, 0.0], [-4.718, -2.724, 0.0], [-1.563, 0.905, 36.436]], "species": ["Zr", "Zr", "Zr", "N", "N", "N", "Zr", "N", "N", "N", "Ga", "Ga", "Ga", "N", "N", "N", "Al", "Al", "Al", "N", "N", "N", "Ga", "Ga", "Ga", "N", "N", "N", "Al", "Al", "Al", "N", "N", "N", "Ga", "Ga", "Ga", "N", "N", "N", "Al", "Al", "Al", "N", "N", "N", "Ga", "Ga", "Ga", "N", "N", "N", "Al", "Al", "Al", "N", "N", "N", "Ga", "Ga", "Ga", "N", "N", "N", "Zr", "Zr", "Zr", "N", "N", "N", "Zr", "Zr", "Zr", "N", "N", "N", "Zr", "Zr", "Zr", "N", "N", "N"], "cartesian_positions_angstrom": [[-3.145, 1.772, -14.623], [-0.038, 1.836, -14.623], [-1.536, -0.889, -14.625], [-3.144, -0.132, -13.546], [-4.605, -2.662, -13.546], [-1.683, 2.786, -13.544], [-3.144, -1.818, -11.996], [-3.145, -0.1, -10.529], [-1.659, 2.774, -10.527], [-4.631, -2.674, -10.529], [-3.146, 1.718, -9.845], [-1.488, -0.859, -9.845], [-0.084, 1.865, -9.846], [-3.145, 1.799, -7.882], [-1.558, 4.549, -7.882], [-0.015, 1.824, -7.882], [-1.579, 2.728, -7.317], [-3.146, -0.008, -7.317], [-4.711, 2.727, -7.317], [-3.145, -0.004, -5.421], [0.003, 0.002, -5.421], [-1.576, 2.726, -5.421], [-4.72, -0.907, -4.761], [-1.571, 4.541, -4.761], [-3.146, 1.814, -4.761], [-4.718, -0.908, -2.798], [-1.573, 4.54, -2.798], [-3.145, 1.816, -2.798], [-3.145, 0.0, -2.226], [0.0, 0.0, -2.226], [-1.573, 2.724, -2.226], [-3.145, 0.0, -0.334], [0.0, 0.0, -0.334], [-1.573, 2.724, -0.334], [-4.718, -0.908, 0.334], [-1.573, 4.54, 0.334], [-3.145, 1.816, 0.334], [-4.718, -0.908, 2.3], [-1.573, 4.54, 2.3], [-3.145, 1.816, 2.3], [-3.145, 0.0, 2.872], [0.0, 0.0, 2.872], [-1.573, 2.724, 2.872], [-3.146, 0.0, 4.767], [-0.0, 0.0, 4.767], [-1.573, 2.724, 4.767], [-4.718, -0.908, 5.427], [-1.573, 4.54, 5.427], [-3.146, 1.816, 5.427], [-1.573, -0.908, 7.39], [-3.146, 1.816, 7.39], [-0.0, 1.816, 7.39], [-3.146, 0.0, 7.962], [-1.573, 2.724, 7.962], [-4.718, -2.724, 7.962], [-0.001, 0.001, 9.858], [-3.146, 0.001, 9.858], [-1.573, 2.724, 9.858], [-3.146, 1.817, 10.514], [-1.574, -0.907, 10.514], [-0.001, 1.817, 10.515], [-1.568, -0.91, 12.453], [-3.14, 1.814, 12.453], [-4.712, -0.911, 12.454], [-3.138, -0.003, 13.536], [-4.711, -2.727, 13.536], [-1.566, 2.721, 13.539], [-3.139, -1.82, 14.935], [-4.71, 0.904, 14.934], [-1.566, 0.904, 14.934], [-1.571, 4.541, 16.325], [-4.711, -0.912, 16.333], [-3.145, 1.814, 16.325], [-4.711, 2.718, 17.672], [-3.136, -0.003, 17.672], [-1.564, 2.72, 17.667], [-3.134, 3.625, 18.999], [-1.557, 0.9, 19.0], [-4.703, 0.899, 19.0], [-1.562, 4.534, 20.388], [-4.708, -0.914, 20.362], [-3.135, 1.81, 20.388]]}}], "notes_on_the_results": {"notes": ["the search could add or remove atoms at the chemical potentials given, as if from a reservoir, and the interface energy includes what that gained; had the two crystals been their only source, with pure elements left over or the alloy's proportions shifted, the same cells would give 1.17 J/m², or less if those elements reacted in turn"]}, "run_times": ["structure search with the learned potential PET-MAD, 3 runs (82 to 192 atoms): 422 to 817 s each on 16 vCPUs (AMD EPYC).", "r²SCAN relaxation in our DFT code, 2 runs (82 atoms): 156 to 179 s each on 16 vCPUs (AMD EPYC).", "r²SCAN single point in our DFT code (82 atoms): 115 s on 16 vCPUs (AMD EPYC).", "r²SCAN single point in our DFT code (82 atoms): 68 s on 16 vCPUs (AMD EPYC)."]}